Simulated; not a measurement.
{"material": "amorphous Si₆₈Y₂₄Sr₈ oxide", "nominal_atomic_percent": {"O": 64.29, "Si": 24.29, "Sr": 2.86, "Y": 8.57}, "how_its_cells_were_made": "The learned potential PET-MAD-S 1.6 cooled 6 melts of about 98 atoms (starting temperature 3900 to 4500 K) at 85 to 99 K/ps, with its pressure corrected to DFT's, to 45% of their starting temperature, and then to 300 K in a few ps. VASP, in r²SCAN+rVV10 without spin, then relaxed each glass's atoms and volume at 0 K. Springs kept the hot anions from pairing. So fast a quench leaves more disorder than a real glass has, and the composition may really crystallise or unmix.", "cell": "Number 1 of 6. One cell's values scatter about the glass's.", "atoms_in_the_cell": {"O": 63, "Si": 24, "Sr": 3, "Y": 8}, "structure": {"method": "A learned potential's quench, last relaxed in r²SCAN+rVV10 by our DFT code.", "cubic_cell_side_angstrom": 11.091, "positions_angstrom": {"O": [[10.09, 11.0, 6.96], [7.12, 3.57, 2.32], [9.85, 7.6, 9.75], [10.23, 0.81, 4.44], [0.26, 7.84, 3.08], [2.43, 7.62, 9.74], [7.14, 9.85, 0.41], [2.51, 4.24, 1.46], [4.49, 7.04, 4.65], [8.64, 9.72, 8.71], [8.93, 3.24, 4.29], [7.07, 3.06, 10.81], [7.56, 0.71, 7.74], [9.23, 3.81, 0.8], [4.18, 10.95, 5.71], [2.7, 4.34, 4.09], [1.09, 2.7, 2.91], [5.68, 10.21, 9.43], [5.09, 2.21, 6.59], [6.95, 5.52, 0.59], [0.42, 2.7, 0.3], [4.67, 10.87, 0.7], [7.98, 9.74, 6.09], [2.99, 9.7, 8.13], [6.4, 7.21, 2.79], [6.56, 2.13, 4.4], [1.09, 7.81, 7.69], [7.25, 7.51, 9.51], [3.82, 7.07, 7.69], [2.02, 6.73, 5.24], [0.12, 9.61, 4.99], [2.4, 9.73, 1.37], [2.39, 1.22, 1.13], [9.47, 5.41, 5.62], [5.22, 4.32, 5.03], [7.39, 3.75, 6.34], [9.81, 3.15, 6.88], [3.72, 0.19, 3.15], [3.94, 5.8, 0.08], [4.51, 3.26, 0.11], [2.4, 4.1, 9.77], [3.0, 1.56, 8.7], [0.76, 2.63, 8.36], [1.29, 0.67, 6.12], [9.5, 9.89, 2.91], [8.41, 1.26, 2.61], [9.42, 6.79, 1.73], [2.97, 6.83, 2.69], [0.4, 5.26, 2.82], [10.93, 0.68, 1.87], [9.36, 7.93, 4.74], [5.46, 4.52, 9.08], [9.45, 1.57, 10.23], [8.84, 7.57, 7.27], [5.67, 1.75, 9.33], [2.9, 9.08, 4.27], [5.48, 9.38, 3.98], [5.05, 8.24, 0.11], [10.14, 4.09, 9.53], [6.83, 7.51, 5.42], [2.76, 3.74, 7.13], [0.29, 5.21, 7.68], [0.8, 6.71, 0.68]], "Si": [[10.97, 6.59, 2.01], [5.59, 9.77, 10.97], [8.21, 8.16, 5.88], [10.36, 8.86, 3.82], [11.04, 0.04, 5.61], [7.77, 2.53, 3.42], [1.67, 4.25, 2.87], [2.36, 3.01, 8.49], [5.86, 7.82, 4.15], [2.64, 8.14, 8.19], [2.93, 7.48, 4.14], [9.75, 0.42, 2.94], [3.29, 4.33, 0.04], [10.03, 2.95, 10.75], [8.89, 3.95, 5.77], [10.74, 3.77, 8.03], [5.63, 3.2, 9.97], [8.53, 10.65, 7.33], [7.64, 4.09, 0.84], [0.95, 1.82, 1.55], [4.1, 10.19, 4.34], [8.61, 8.07, 8.86], [3.3, 11.01, 1.57], [6.06, 3.08, 5.69]], "Sr": [[4.97, 5.09, 2.64], [3.0, 2.02, 5.13], [1.07, 0.08, 8.55]], "Y": [[0.52, 6.45, 9.58], [7.48, 0.65, 9.95], [4.71, 0.37, 7.84], [11.09, 6.72, 6.08], [7.61, 7.6, 0.94], [3.64, 5.37, 6.11], [2.85, 7.76, 0.77], [5.21, 6.61, 9.51]]}}, "density": {"method": "The volume that VASP's r²SCAN+rVV10 gave after the learned potential's quench.", "known_error": "It was 4% from the measured density (root mean square) in 45 oxide glasses and dense films.", "g_per_cm3": 3.23}, "thermal_conductivity": {"method": "Calculated by the harmonic theory of Allen and Feldman, in r²SCAN+rVV10 without spin, by our plane-wave PAW DFT code. That relaxed the cell's atoms again at its volume, to 0.003 eV/Å, and found its force constants by perturbation theory, at 500 eV and Γ. They were interpolated to 4×4×4 wavevectors, with the long-ranged forces of the Born charges. A mode's diffusivity sums its couplings to the others by the heat flux, and we gave that sum's delta function a Gaussian's standard deviation of 1.4 meV, which is four spacings of the lower half of the modes. The modes have Bose–Einstein statistics, and the structure is frozen at every temperature. Anharmonicity, the long free paths of sound waves, any electrons' heat and a film's interfaces are left out.", "known_error": "It usually reads low, and it failed its check on films. For about 55 bulk oxide glasses at room temperature, it gave a median 0.8 of the measured value, and 0.65 to 1.1 for eight in ten. About a quarter of those were measured as diffusivities, which we multiplied by our own heat capacities. For 19 oxide and nitride films the median was 0.8 too, but that range was 0.5 to 1.6, and it predicted the changes between one laboratory's films no better than assuming none. In–Zn and In–Ga–Zn oxides read 0.45 to 0.75, and no oxide of Hf or Zr could be checked. Other temperatures are nearly unchecked, and the cold values can be much lower still, as Si₃N₄'s was at 100 K.", "at_300_k_w_per_m_k": 0.732, "along_x_y_and_z_at_300_k_w_per_m_k": [0.762, 0.69, 0.745], "by_temperature_w_per_m_k": {"100 K": 0.408, "150 K": 0.538, "200 K": 0.624, "250 K": 0.685, "300 K": 0.732, "400 K": 0.799, "500 K": 0.843, "600 K": 0.872}}, "dielectric_response": {"method": "Perturbation theory in r²SCAN+rVV10 by our DFT code, on a shifted 2×2×2 mesh, with the ions' part from the harmonic modes at Γ. One soft mode can dominate that part in a cell.", "known_error": "These weren't themselves checked against measurements. In 356 oxide cells both constants were a median 2% above those of a method in VASP, whose static constant erred by about 25% against measured oxides. That one was 1.6 to 1.8 times too high for five of nine films with much La or Zr, and only 0.4 to 0.6 of the four highest measured constants, those of Nb₂O₅, SrTa₂O₆, LaLuO₃ and a bismuth borate.", "electronic_dielectric_constant": 2.65, "static_dielectric_constant": 7.39, "mean_born_charges_e": {"O": -1.8, "Si": 3.21, "Sr": 2.43, "Y": 3.61}}, "run_times": ["r²SCAN+rVV10 relaxation, perturbation theory with a field and Allen–Feldman sums in our DFT code (98 atoms): 423 s on 16 vCPUs (AMD EPYC)."]}